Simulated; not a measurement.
{"formula": "CaBiCr2O8", "space_group": "I-4m2", "property": "surface energy and work function", "of": {"face": "(1 1 0)", "terminations": ["2 O, with CaCr at 0.93 Å beneath it as cut", "2 O, with BiCr at 0.92 Å beneath it as cut"]}, "method": {"name": "r²SCAN on a slab", "program": "dft", "known_error": "In our r²SCAN tests on four faces of Fe and Ni, work functions were 0.25 to 1.0 eV too low, and Fe's mean surface energy matched measurement; other magnets' are untested."}, "notes": ["The slab was started in the crystal's magnetic order, and no other was tried at the face.", "The surface stress is rough: in our test on one face of a metal, it went from 0.8 to 1.9 N/m with the mesh and the thickness.", "The moments are sizes, for each element's outermost atoms, however deep those lie. Each is within a sphere whose radius is about 0.4 of its atom's shortest bond, so a change in that bond at the face changes the value by that alone.", "The cut breaks 6.2 Bi–O (2.38 Å) and 6.2 Ca–O (2.39 Å) bonds per nm², for the two new faces together.", "The slab's two sides differ, so its energy and stress are their means, and any pair of numbers is in the order of the terminations.", "The slab's atoms weren't shaken in DFT, so any distortion that orders the orbitals at the face may have been missed. In our tests with a U on six faces whose ions have a choice of orbitals, shaking lowered two surface energies, by 12 and 23%.", "The slab is bare and stoichiometric. A learned potential (PET-OMat) chose its cut and starting positions, from which r²SCAN relaxed it, with its middle held. A reconstruction may have been missed, and no other thickness was tried.", "The values leave out spin–orbit coupling.", "The remaining notes are on the crystal's structure and ground state.", "Without a U, r²SCAN can turn an insulating oxide or halide with moments into a metal.", "r²SCAN can give a metal moments that are too large, or that the real one lacks, and can choose the wrong order."], "caution": "Some of these results are doubtful; see the notes after them.", "values": {"mean_surface_energy_J_per_m2": 0.41, "work_function_eV": [5.01, 5.47], "mean_tensile_surface_stress_averaged_over_directions_N_per_m": 0.5, "outer_atoms_move_out_from_slab_middle_A": [{"O": 0.07}, {"O": 0.07}], "moment_within_spheres_of_topmost_atoms_μB": [{"Cr": 0.02}, {"Cr": 0.02}], "their_moment_within_spheres_in_the_crystal_μB": [{"Cr": 0.44}, {"Cr": 0.42}]}, "structure": {"cell": {"a": 7.247, "c": 6.328}, "sites": [["Ca", "2a", 0, 0, 0], ["Bi", "2c", 0, 0.5, 0.25], ["Cr", "2b", 0, 0, 0.5], ["Cr", "2d", 0, 0.5, 0.75], ["O", "8i", 0.1806, 0, 0.6634], ["O", "8i", 0.321, 0, 0.0848]], "relaxed_in": "r²SCAN", "starting_structure": "a calculated one from the Alexandria database", "slab": {"atoms": 24, "thickness_A": 10.2, "surface_cell": {"a": 6.02, "b": 6.02, "gamma": 116.6}}}, "ground_state": {"method": "r²SCAN", "program": "dft", "energy_above_hull_meV_per_atom": 40, "magnetic_order": "ferromagnetic"}, "notes_on_the_results": {"notes": ["In r²SCAN+U (U = 1 eV on Cr) the crystal is a metal. Here it's relaxed and cut without the U, which our slabs keep only for closed shells, or for magnets with a clear gap. The slab's d or f electrons may still have settled in other orbitals than the crystal's, which isn't checked directly.", "The remaining notes are on the crystal's structure and ground state.", "The Cr ions lie on a symmetry axis and, by a rough count from the net moment, may have their d level partly filled, and no run started from a Jahn–Teller distortion that alternates from ion to ion. So r²SCAN could have missed a gap that needs such a distortion, or an order of the orbitals or charges."]}, "run_times": {"this_property": ["The learned potential PET-OMat, first guess at the structure, which DFT may not use (12 atoms): 9 s on 4 vCPUs (AMD EPYC).", "The learned potential PET-OMat, screening and relaxations of candidate slabs, 3 runs (at most 96 atoms): from 2.6 min (1 face) to 9.8 min (13 faces) on 16 vCPUs (AMD EPYC), summing to 16 min.", "r²SCAN relaxation in a fixed cell, 4 runs (spin-polarised, cell with vacuum): from 97 s (24 atoms, 36 k-points, 7 steps) to 4.4 min (36 atoms, 30 k-points, 8 steps) on 16 vCPUs (Intel Xeon), summing to 13 min.", "r²SCAN single point, 7 runs (spin-polarised): from 54 s (12 atoms, 1,053 k-points) to 3.3 min (36 atoms, 81 k-points, cell with vacuum) on 16 vCPUs (Intel Xeon), summing to 17 min.", "Together these used 12 vCPU-hours.", "These runs were for 4 cuts of its faces together."]}}